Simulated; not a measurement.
{"formula": "RbLi2Sb", "space_group": "Pmmn", "property": "effective masses", "method": {"name": "r²SCAN+rVV10 without spin–orbit coupling or phonons, as the bare bands' conductivity masses, averaged over each edge's carriers at 300 K", "program": "The DFT code and BoltzTraP2 26.3.1", "known_error": "In our tests against HSE06 with spin–orbit coupling, r²SCAN's mean masses were 8% off for the electrons of 12 semiconductors and 13% off for the holes of nine, which were mostly too light."}, "notes": ["A carrier's mass is the harmonic mean over directions.", "The distance to the next band is the least at one k-point, among the states within 0.1 eV of the edge.", "Spin–orbit coupling on its heavy atoms can change the masses markedly.", "The remaining notes are on the crystal's structure and ground state.", "The gap in r²SCAN+rVV10 is typically 20 to 30% too narrow, by our tests."], "values": {"electron_mass_mₑ": 0.29, "electron_masses_by_direction_mₑ": {"along b": 0.22, "along c": 0.29, "along a": 0.43}, "electron_density_of_states_mass_mₑ": 0.29, "effective_density_of_conduction_states_at_300_K_per_cm3": 3.9e+18, "conduction_bottom_at": "Γ", "distance_to_the_next_conduction_band_eV": 0.61, "hole_mass_mₑ": 0.46, "hole_masses_by_direction_mₑ": {"along a": 0.2, "along b": 0.75, "along c": 13}, "hole_density_of_states_mass_mₑ": 1.0, "effective_density_of_valence_states_at_300_K_per_cm3": 2.6e+19, "valence_top_at": "Γ", "distance_to_the_next_valence_band_eV": 0.39}, "structure": {"origin_choice": 2, "cell": {"a": 4.773, "b": 7.313, "c": 6.666}, "sites": [["Rb", "2a", 0.25, 0.25, 0.1074], ["Li", "4e", 0.25, 0.0587, 0.5922], ["Sb", "2b", 0.25, 0.75, 0.3447]], "relaxed_in": "r²SCAN+rVV10", "starting_structure": "a calculated one, made by putting other elements into a structure from the Materials Project or the Crystallography Open Database and relaxing it with the learned potential PET-OMat"}, "ground_state": {"method": "r²SCAN+rVV10", "program": "dft", "energy_above_hull_meV_per_atom": 0, "magnetic_order": "none"}, "run_times": {"this_property": ["r²SCAN+rVV10 single point with band energies (8 atoms, 48 k-points, bands at 54 k-points): 9 s on 4 vCPUs (AMD EPYC).", "r²SCAN+rVV10 single point with band energies, 5 runs (8 atoms, 48 k-points): from 5 s (bands at 141 k-points) to 8 s (bands at 320 k-points) on 16 vCPUs, summing to 37 s.", "BoltzTraP2, band interpolation and Boltzmann transport (8 atoms, 3 bands, 665 irreducible k-points): 21 s on 4 vCPUs (AMD EPYC).", "Together these used 12 vCPU-minutes."]}}